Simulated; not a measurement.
{"formula": "Nb2Mn21B6", "space_group": "Fm-3m", "property": "magnetic ground state among collinear orders", "method": {"name": "r²SCAN", "program": "dft", "known_error": "On metals of V to Ni other than oxides and halides in our tests, it told rightly whether a magnet has a net moment or is an antiferromagnet in 82 of 96, made strong magnets' net moments 14% too large on average, and gave moments to 13 of 22 that have no magnetic order. Its competing phases and elements may have used any of our builds. Put on one zero, their energies agreed within 0.13 meV per atom in nine of ten, but about one magnetic run in fifty ended in another state."}, "notes": ["The moments are spins alone, and a site's is that within a sphere whose radius is about 0.4 of its atom's shortest bond.", "A label such as Mn1 counts that element's sites, in the structure's order.", "The polarisation is averaged over about 0.1 eV.", "Moments that are too large can reverse the polarisation's sign, as they do in iron.", "In our tests r²SCAN made most magnetic metals' net moments too large, a few by over half. A weak moment can be several times too large, and even a large one may not be real.", "r²SCAN's large moments on Mn made several metals' volumes over 5% too large in our tests."], "caution": "Some of these results are doubtful; see the notes after them.", "values": {"magnetic_order": "ferrimagnetic", "kind_of_order_is_decided_in_this_method": false, "net_moment_μB_per_formula_unit": 11.69, "magnetisation_T": 0.42, "site_moments_μB": {"Nb": -0.58, "Mn1": -3.59, "Mn2": [2.16, 2.12, 0.79], "Mn3": {"from": -3.04, "to": 2.94}, "B": [-0.1, -0.16]}, "spin_polarisation_at_fermi_level_percent": 13, "list_of_orders": [{"order": "the ground state's order (spins opposed in 5/6 of the Mn3–Mn3 pairs at 2.42 Å, none of the Mn2–Mn2 pairs at 2.53 Å and 7/12 of the Mn1–Mn3 pairs at 2.66 Å)", "energy_meV_per_magnetic_atom": -113}, {"order": "spins opposed in 2/3 of the Mn3–Mn3 pairs at 2.42 Å, none of the Mn2–Mn2 pairs at 2.53 Å and 2/3 of the Mn1–Mn3 pairs at 2.66 Å", "energy_meV_per_magnetic_atom": -111}, {"order": "spins opposed in all of the Mn3–Mn3 pairs at 2.42 Å, half of the Mn2–Mn2 pairs at 2.53 Å and half of the Mn1–Mn3 pairs at 2.66 Å", "energy_meV_per_magnetic_atom": -103}, {"order": "parallel spins on Mn1, Mn2 and Mn3 with Nb opposed", "energy_meV_per_magnetic_atom": 0}]}, "structure": {"cell": {"a": 10.949}, "sites": [["Nb", "8c", 0.25, 0.25, 0.25], ["Mn", "4a", 0, 0, 0], ["Mn", "32f", 0.3842, 0.3842, 0.3842], ["Mn", "48h", 0, 0.1718, 0.1718], ["B", "24e", 0.2799, 0, 0]], "relaxed_in": "r²SCAN", "starting_structure": "a calculated one from the Alexandria database"}, "ground_state": {"method": "r²SCAN", "program": "dft", "energy_above_hull_meV_per_atom": 91}, "notes_on_the_results": {"notes": ["By their coarse meshes of k-points, the list's energies can be several meV off.", "The magnetic order is undecided, since the lowest states are too close to rank with confidence. One of them has a net moment of 21.9 μB per formula unit, and the values are for another. Spins are opposed in 5/6 of the Mn3–Mn3 pairs at 2.42 Å and in none of the Mn2–Mn2 pairs at 2.53 Å.", "This is the lowest state found from 103 collinear starts. The list's distances and energies, per Mn, are from rougher runs with fewer k-points, on one structure close to the final one. With the two compared states relaxed and with the full k-points, this state lies 111 meV per Mn below the state whose large Mn spins are parallel. The list leaves out further states, from −73 up.", "By our own fit to the orders' energies, the couplings compete. So a non-collinear order, which this search leaves out, is likely to be lower.", "Parallel spins gain 12.0 meV per Mn when they are relaxed from the opposed order's symmetrised structure and larger moments. That shifts atoms by up to 0.14 Å, and the gain includes any tilts or other moves that come with it. The comparison of the orders is with that state.", "In its magnetic order, a distortion strains the crystal by up to 0.7% and shifts atoms by up to 0.08 Å, which is averaged out in the structure that is given."]}}